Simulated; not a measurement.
{"formula": "Zr4AgN2", "space_group": "Cmcm", "property": "optical response and colour of a metal", "method": {"name": "r²SCAN", "program": "dft", "known_error": "In our tests on 21 metals, its reflectance near 633 nm missed the measured one by 4 percentage points in the median, but by 19 to 28 in copper, TiN and AuAl₂, and in an earlier test by 38 in VN."}, "notes": ["The spectrum is that of independent particles, without local fields or spin–orbit coupling. The free electrons' damping isn't calculated, but taken as 0.1 eV. The transitions between bands are smeared by 0.1 eV, and their lifetimes, which would smooth peaks and dips, are left out.", "A reflectance is a flat surface's at normal incidence, and the colour is that of its mirror reflection in daylight. They and ε are means over polarisations. The film is free-standing and has that mean ε, and the sunlight is AM1.5G. The sphere is far smaller than the wavelength, and a value for a range is a mean over photon energy.", "The lowest plasmon is taken as the first energy at which ε₁ rises through zero with an ε₂ under 2, or under 5 if that zero is sharp. The strongest peak of energy loss can lie far higher. Over 8 eV ε₁ often grazes zero, so the plasmon can be many eV wide, and another zero could have counted. Its energy hasn't been tested against measurement."], "structure": {"cell": {"a": 3.346, "b": 11.317, "c": 11.877}, "sites": [["Zr", "4a", 0, 0, 0], ["Zr", "4c", 0, 0.4194, 0.25], ["Zr", "8f", 0, 0.2578, 0.603], ["Ag", "4c", 0, 0.115, 0.25], ["N", "8f", 0, 0.3678, 0.0613]], "relaxed_in": "r²SCAN", "starting_structure": "a calculated one from the Alexandria database"}, "values": {"unscreened_plasma_energy_of_free_electrons_eV": 2.91, "least_unscreened_plasma_energy_over_polarisations_eV": 2.36, "polarisation_of_plasmon_and_onset": "along a", "lowest_plasmon_eV": 15.27, "interband_onset_eV": null, "reflectance_percent": {"450 nm": 45, "550 nm": 51, "633 nm": 51, "650 nm": 51}, "permittivity_at_633_nm": {"ε1": 1.2, "ε2": 18}, "interband_ε2": {"0.5 eV": 42, "0.75 eV": 41, "1 eV": 39, "1.25 eV": 28, "1.5 eV": 22, "2 eV": 18, "3 eV": 11, "5 eV": 7.7}, "colour_CIELAB": {"L*": 76, "a*": -2, "b*": 6, "C*": 6}, "sunlight_absorbed_by_an_opaque_piece_percent": 46, "daylight_through_a_10_nm_film_percent": 27, "width_of_hyperbolic_range_eV": 0.0, "absorption_of_a_small_sphere_in_water_um2_per_um3": {"400 to 700 nm": 17, "700 to 1350 nm": 5.4}, "mean_interband_ε2_from_800_to_2500_nm": 35}, "ground_state": {"method": "r²SCAN", "program": "dft", "energy_above_hull_meV_per_atom": 32, "magnetic_order": "none"}, "notes_on_the_results": {"notes": ["The free electrons' plasma energy is 2.91 eV (3.5 along a, 2.7 along b and 2.4 along c). The plasmon is given for light polarised along a, where the crystal conducts best. That polarisation's ε₁ first rises through zero at 0.65 eV, but with an ε₂ of 49 that is too damped to count as a plasmon. The lowest zero that is sharp, or has little loss, is the plasmon at 15.27 eV.", "Up to 8 eV, the mean ε₂ of the transitions between bands has a local peak of 45 at 0.6 eV. For light polarised along a, the ε₂ of the transitions between bands is already over 1 at 0.3 eV, the lowest energy that is looked at, so no onset is given. A clear window, in which it stays under 1 just above the plasmon, is looked for only where the plasmon lies under 5 eV.", "At 633 nm, by axis, ε is −1.5 + 19i along a, −2.0 + 20i along b and 7.0 + 15i along c. Depending on the polarisation, it reflects 55% along a, 55% along b and 44% along c, a contrast of 11 points.", "The absorption of a small sphere of it in water has no strong, clear peak between 0.5 and 5 eV, but rises to 51 μm² per μm³ by 5 eV. The sphere's plasmon needs ε₁ near −3.5 and a small ε₂.", "From 0.94 eV to 2.47 eV, ε₁ is negative for one polarisation and positive for another, and that is the widest of several such stretches. But to count as hyperbolic it has to be larger in size than ε₂ in both, and no such range is 0.05 eV wide. Within that stretch it comes nearest at 1.32 eV, where ε is −11 + 31i along a, −0.90 + 25i along b and 8.0 + 20i along c."]}, "run_times": {"this_property": ["r²SCAN single point with independent-particle optics (14 atoms, 324 k-points, 187 bands, k·p interpolation between the k-points): 3.1 min on 4 vCPUs (AMD EPYC)."]}}